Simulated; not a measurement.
{"formula": "ScHf3Al8", "space_group": "P3m1", "property": "relaxed structure and formation energy", "method": {"name": "r²SCAN", "program": "dft", "known_error": "On alloys and other crystals with few anions or none in our tests, it missed measured formation enthalpies by 0.05 eV per atom and volumes by 1.5% on average. Its competing phases and elements may have used any of our builds. Put on one zero, their energies agreed within 0.13 meV per atom in nine of ten, but about one magnetic run in fifty ended in another state."}, "notes": ["A learned potential took the relaxation's first steps, and DFT finished it. No distortion of lower symmetry was looked for, except any that an order of spins or orbitals brings, so the crystal may be unstable against one.", "The values with spin–orbit coupling rest on a further run, with no atom moved. All the others leave it out.", "The hull is built from a list of measured and predicted phases of these elements, in the same method. Most of those were relaxed by a learned potential and then loosely by DFT, which in a few left the potential's cell as it was.", "In our tests the cohesive energies of 22 transition metals missed by 0.4 eV per atom on average, and a compound carries its elements' errors in proportion.", "The states at the Fermi level are averaged over about 0.1 eV.", "A label such as Hf1 counts that element's sites, in the structure's order.", "The formation energy is relative to hcp Sc (ferromagnetic in r²SCAN, unlike the real metal; the moments lower that metal by about 40 meV per Sc atom), hcp Hf and fcc Al."], "structure": {"cell": {"a": 5.249, "c": 8.685}, "sites": [["Sc", "1a", 0, 0, 0], ["Hf", "1a", 0, 0, 0.3699], ["Hf", "1b", "1/3", "2/3", 0.4996], ["Hf", "1b", "1/3", "2/3", 0.8661], ["Al", "1c", "2/3", "1/3", 0.4343], ["Al", "1c", "2/3", "1/3", 0.9339], ["Al", "3d", 0.4958, 0.5042, 0.1862], ["Al", "3d", 0.8372, 0.1628, 0.6825]], "relaxed_in": "r²SCAN", "before_relaxation": {"source": "a calculated one from the Alexandria database", "space_group": "P3m1", "cell": {"a": 5.279, "c": 8.698}, "sites": [["Sc", "1a", 0, 0, 0], ["Hf", "1a", 0, 0, 0.3698], ["Hf", "1b", "1/3", "2/3", 0.4995], ["Hf", "1b", "1/3", "2/3", 0.8663], ["Al", "1c", "2/3", "1/3", 0.4342], ["Al", "1c", "2/3", "1/3", 0.9341], ["Al", "3d", 0.4955, 0.5045, 0.1858], ["Al", "3d", 0.8376, 0.1624, 0.6829]]}}, "values": {"formation_energy_eV_per_atom": -0.508, "energy_above_hull_meV_per_atom": 9, "cohesive_energy_eV_per_atom": 4.83, "band_gap_eV": 0.0, "states_at_fermi_level_per_eV_per_atom": 0.41, "unenhanced_sommerfeld_coefficient_mJ_per_K2_per_mol_of_atoms": 0.96, "density_g_per_cm3": 6.38, "volume_Å3_per_atom": 17.27, "magnetic_order": "none", "formation_energy_with_spin_orbit_eV_per_atom": -0.508, "band_gap_with_spin_orbit_eV": 0.0, "states_at_fermi_level_with_spin_orbit_per_eV_per_atom": 0.41, "dimensions_of_bonding": 3, "is_polar": true, "nearest_neighbours_Å": {"Al–Al": 2.56, "Hf–Al": 3.07, "Sc–Al": 3.08}, "neighbours": {"Sc": "12 Al (9 at 3.08 and 3 at 3.13 Å) and 4 Hf (1 at 3.21 and 3 at 3.25 Å)", "Hf1": "12 Al (6 at 3.07, 3 at 3.08 and 3 at 3.09 Å), 1 Sc at 3.21 Å and 3 Hf at 3.23 Å", "Hf2": "12 Al (6 at 3.07, 3 at 3.08 and 3 at 3.10 Å) and 4 Hf (1 at 3.18 and 3 at 3.23 Å)", "Hf3": "12 Al (6 at 3.07, 3 at 3.09 and 3 at 3.15 Å), 1 Hf at 3.18 Å and 3 Sc at 3.25 Å", "Al1": "6 Al at 2.66 Å and 6 Hf at 3.08 Å [icosahedron]", "Al2": "6 Al (3 at 2.68 and 3 at 2.69 Å), 3 Sc at 3.08 Å and 3 Hf at 3.09 Å [icosahedron]", "Al3": "6 Al (2 at 2.56, 1 at 2.66 and 3 at 2.69 Å), 4 Hf (2 at 3.07, 1 at 3.10 and 1 at 3.15 Å) and 2 Sc at 3.08 Å [icosahedron]", "Al4": "6 Al at 2.56 to 2.69 Å, 5 Hf (4 at 3.07 and 1 at 3.09 Å) and 1 Sc at 3.13 Å [icosahedron]"}, "lowest_mixture_of_other_formulas": [{"formula": "HfAl2", "space_group": "P6_3/mmc", "share_of_atoms": 0.75, "formation_energy_eV_per_atom": -0.512, "structure_is_from": "the Materials Project"}, {"formula": "ScAl2", "space_group": "Fd-3m", "share_of_atoms": 0.25, "formation_energy_eV_per_atom": -0.53, "structure_is_from": "the Materials Project"}], "energy_above_that_mixture_meV_per_atom": 9}, "notes_on_the_results": {"notes": ["Another structure of this formula, one from Alexandria in space group R3m, lies 3 meV per atom below the crystal, which counts as a tie, and has nearly the same volume.", "No lower state came from starting with parallel or opposed spins."]}, "run_times": {"relaxation_and_ground_state": ["The learned potential PET-MAD, first guess at the structure, which DFT may not use (12 atoms): 12 s on 4 vCPUs (AMD EPYC).", "r²SCAN single point, 10 runs (12 atoms): from 12 s (196 k-points, light settings) to 34 s (196 k-points, spin-polarised, light settings) on 4 vCPUs (AMD EPYC), summing to 3.5 min.", "r²SCAN single point, 2 runs (24 atoms, spin-polarised, light settings): 19 s (98 k-points) and 30 s (96 k-points) on 16 vCPUs (AMD EPYC).", "r²SCAN relaxation (12 atoms, 240 k-points, 5 steps): 12 s on 16 vCPUs (AMD EPYC).", "r²SCAN single point with band energies (12 atoms, 288 k-points, bands at 173 k-points): 19 s on 16 vCPUs (AMD EPYC).", "r²SCAN single point with density of states (12 atoms, 144 k-points, 1,152-point k-mesh for the density of states): 11 s on 16 vCPUs (AMD EPYC).", "r²SCAN+SOC single point with density of states (12 atoms, 144 k-points, 1,152-point k-mesh for the density of states): 44 s on 16 vCPUs (AMD EPYC).", "Together these used 51 vCPU-minutes."]}}